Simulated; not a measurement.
{"formula": "Ba2ZnS3", "space_group": "Pnma", "property": "large polarons", "method": {"name": "r²SCAN+rVV10, by Fröhlich's model and Feynman's solution of it, from the band masses, the Born charges and the vibrations at Γ, with the response to a field in r²SCAN", "program": "dft", "known_error": "In our tests on six simple semiconductors and halides, the electrons' coupling lay within 20% of the value that follows from measurements in five (listed by Devreese, arXiv:cond-mat/0004497) and was half of it in CuCl (whose measured phonon we took from memory), and holes, edges of d or f bands and compounds of Pb, Bi or Po weren't tested."}, "notes": ["Masses are in electron masses, at the polar phonons' energy from each band edge, and α is the Fröhlich coupling. The model leaves out short-range forces, which can trap a carrier whatever its α.", "The remaining notes are on the crystal's structure and ground state.", "The gap in r²SCAN+rVV10 is typically 20 to 30% too narrow, by our tests."], "values": {"electron_frohlich_coupling": 1.9, "electron_polaron_binding_meV": 63, "electron_polaron_mass_m_e": 0.85, "hole_frohlich_coupling": 2.64, "hole_polaron_binding_meV": 89, "hole_polaron_mass_m_e": 2.4, "mean_longitudinal_polar_phonon_meV": 32}, "structure": {"cell": {"a": 12.024, "b": 4.188, "c": 12.596}, "sites": [["Ba", "4c", 0.0114, 0.25, 0.1741], ["Ba", "4c", 0.1732, 0.25, 0.5184], ["Zn", "4c", 0.2551, 0.25, 0.804], ["S", "4c", 0.1354, 0.25, 0.9474], ["S", "4c", 0.2759, 0.25, 0.2091], ["S", "4c", 0.44, 0.25, 0.8602]], "relaxed_in": "r²SCAN+rVV10", "starting_structure": "a measured one from the Crystallography Open Database"}, "ground_state": {"method": "r²SCAN+rVV10", "program": "dft", "energy_above_hull_meV_per_atom": 0, "magnetic_order": "none"}, "notes_on_the_results": {"notes": ["ε∞ is 5.01 and ε₀ is 12.0, and 1/ε∞ − 1/ε₀, as a mean over directions, is 0.116. The longitudinal polar modes that screen most lie between 23 and 40 meV.", "Electrons, at Γ: the conductivity mass is 0.57, and α uses ⟨√m⟩² = 0.62. Summed over the polar modes, α is 1.90, and with a mean phonon of 32 meV the length √(ħ/2mω) is 13.8 Å. The polaron is bound by 62.7 meV, and its mass is 0.85. With the band's anisotropy, the coupling adds to the polaron's mass, to first order, as α = 2.15 would in a round band. By direction and band, the masses run from about 0.31 to 1.0 or more, so one mass stands for them only roughly.", "Holes, at Γ: the conductivity mass is 1.2, and α uses ⟨√m⟩² = 1.2, over 2 bands. Summed over the polar modes, α is 2.64, and with a mean phonon of 32 meV the length √(ħ/2mω) is 9.8 Å. The polaron is bound by 89.0 meV, and its mass is 2.4. With the band's anisotropy, the coupling adds to the polaron's mass, to first order, as α = 3.28 would in a round band. The bands' mixing, which is left out, would make the polaron heavier. By direction and band, the masses run from about 0.35 to 3.2 or more, so one mass stands for them only roughly.", "Each band within 0.12 eV of an edge is calculated out to 0.4 Å⁻¹ from it, and interpolated smoothly between the calculated directions. The conductivity mass is from the carriers' mean squared speed in those bands, by Boltzmann's weights. Their kT is set to two fifths of the phonons' energy, so that a parabolic band's current would be carried at that energy.", "For the coupling and the range of masses, a band is taken as a parabola in each direction, which understates α and the polaron's mass where it flattens further out. Where it doesn't reach the phonons' energy, the parabola is fitted where it comes nearest to that, and is rough. In the coupling, a split-off band counts by its Boltzmann factor at 300 K, or is left out if it's over 0.04 eV away and flat in some direction. A polaron's mass is the conductivity mass times the factor that Feynman's whole solution gives for the ellipsoid that best fits its band."]}, "run_times": {"this_property": ["r²SCAN+rVV10 finite-difference Γ-point phonons with their ground state (24 atoms, 32 k-points): 4.5 min on 16 vCPUs (AMD EPYC).", "r²SCAN DFPT permittivity and Born charges with their ground state (24 atoms, 32 k-points, further k-points of its own for the field's response): 51 s on 16 vCPUs (AMD EPYC).", "r²SCAN+rVV10 single point with band energies (24 atoms, 20 k-points, bands at 56 k-points): 20 s on 16 vCPUs (AMD EPYC).", "Together these used 90 vCPU-minutes."]}}